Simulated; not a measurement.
{"formula": "CaCO3", "space_group": "C2/c", "property": "phonon spectrum", "method": {"name": "harmonic phonons by finite displacements in r²SCAN", "program": "Our DFT code for the forces and phonopy 4.13 for the interpolation, with our own scripts for the force constants and sums", "known_error": "In our tests of r²SCAN, 11 of 136 crystals with a measured structure had an imaginary mode, and in 7 crystals whose lowest mode was at 20i to 73i cm⁻¹, VASP's lay within 9 cm⁻¹ of it."}, "notes": ["The force constants are from frozen waves at 6 distinct wavevectors, on a superlattice that is at least 14 Å across.", "The LO–TO splitting is from Born charges and ε∞ found by perturbation theory in our DFT code with r²SCAN.", "The zone's boundary is listed only where a wave doubles the cell.", "The dispersion's lines are in the reciprocal axes of the conventional cell, and run from Γ up to the wave that doubles the primitive cell. A point with * is interpolated, which is least sure for the lowest branches, and can make a real mode imaginary. At ζ = 0 the longitudinal modes have their shift for that direction.", "A negative frequency is an imaginary one.", "Wavevectors q are in the reciprocal axes of the conventional cell.", "The remaining notes are on the crystal's structure and ground state.", "The gap in r²SCAN is typically 20 to 30% too narrow, by our tests."], "caution": "Some of these results are doubtful; see the notes after them.", "values": {"has_imaginary_modes": true, "most_imaginary_frequency_cm-1": -62, "most_imaginary_at": "Γ", "highest_frequency_cm-1": 1573, "optical_frequencies_at_gamma_cm-1": [-62, -26, 70, 84, 91, 95, 98, 105, 109, 111, 117, 121, 126, 131, 138, 153, 157, 158, 170, 175, 176, 177, 182, 185, 195, 214, 219, 223, 227, 242, 243, 243, 255, 266, 269, 274, 276, 279, 296, 301, 305, 306, 310, 314, 331, 333, 341, 341, 342, 345, 360, 662, 662, 666, 668, 676, 681, 734, 735, 744, 746, 748, 751, 863, 864, 864, 864, 866, 866, 1086, 1086, 1100, 1101, 1102, 1102, 1413, 1431, 1432, 1441, 1444, 1446, 1456, 1470, 1471, 1475, 1486, 1573], "frequencies_at_zone_boundary_cm-1": {"q = (1/2, 1/2, 1/2)": [-45, 22, 57, 64, 81, 83, 84, 89, 98, 100, 107, 112, 120, 120, 123, 131, 131, 137, 146, 148, 149, 163, 171, 173, 180, 180, 182, 187, 194, 221, 226, 232, 243, 248, 252, 253, 266, 271, 284, 290, 295, 295, 297, 299, 304, 312, 317, 319, 334, 343, 344, 353, 360, 376, 663, 664, 670, 670, 672, 674, 735, 735, 745, 748, 749, 750, 863, 863, 866, 867, 868, 868, 1086, 1086, 1100, 1100, 1102, 1103, 1432, 1432, 1435, 1445, 1453, 1453, 1460, 1467, 1483, 1487, 1532, 1542], "q = (0, 0, 1/2)": [-41, -41, 51, 51, 79, 79, 88, 88, 104, 104, 105, 105, 111, 111, 124, 124, 140, 140, 154, 154, 158, 158, 171, 171, 182, 182, 199, 199, 205, 205, 228, 228, 237, 237, 249, 249, 260, 260, 282, 282, 285, 285, 294, 294, 305, 305, 314, 314, 340, 340, 343, 343, 413, 413, 662, 662, 668, 668, 678, 678, 735, 735, 745, 745, 751, 751, 864, 864, 864, 864, 866, 866, 1086, 1086, 1100, 1100, 1103, 1103, 1432, 1432, 1439, 1439, 1453, 1453, 1461, 1461, 1488, 1488, 1572, 1572], "q = (1/2, 1/2, 0)": [-39, -28, 43, 58, 65, 79, 89, 89, 99, 107, 111, 115, 116, 117, 124, 128, 140, 148, 149, 154, 154, 159, 167, 169, 178, 179, 181, 189, 212, 219, 221, 223, 231, 242, 257, 263, 267, 274, 276, 282, 289, 298, 303, 307, 307, 313, 313, 329, 334, 345, 345, 352, 355, 374, 663, 665, 669, 671, 672, 674, 734, 735, 745, 747, 748, 750, 862, 863, 865, 866, 869, 870, 1085, 1086, 1100, 1100, 1102, 1103, 1413, 1431, 1440, 1444, 1446, 1448, 1467, 1475, 1481, 1491, 1528, 1545], "q = (1, 0, 1/2)": [-37, -37, 67, 67, 77, 77, 87, 87, 95, 95, 113, 113, 120, 120, 138, 138, 142, 142, 152, 152, 154, 154, 165, 165, 170, 170, 188, 188, 212, 212, 223, 223, 236, 236, 258, 258, 274, 274, 287, 287, 291, 291, 303, 303, 314, 314, 321, 321, 339, 339, 344, 344, 365, 365, 663, 663, 670, 670, 674, 674, 735, 735, 747, 747, 748, 748, 862, 862, 866, 866, 869, 869, 1086, 1086, 1100, 1100, 1102, 1102, 1428, 1428, 1444, 1444, 1447, 1447, 1456, 1456, 1495, 1495, 1534, 1534], "q = (1, 0, 0)": [-34, -26, 46, 67, 73, 84, 89, 95, 97, 105, 108, 108, 118, 121, 124, 135, 135, 141, 143, 147, 148, 148, 160, 177, 178, 182, 189, 190, 200, 215, 222, 223, 246, 252, 256, 260, 266, 277, 280, 285, 291, 298, 299, 303, 304, 305, 318, 332, 333, 336, 348, 356, 358, 367, 663, 665, 670, 672, 672, 673, 734, 735, 748, 748, 748, 750, 862, 862, 866, 867, 868, 869, 1086, 1086, 1099, 1100, 1102, 1103, 1431, 1434, 1436, 1444, 1445, 1451, 1457, 1477, 1479, 1507, 1511, 1547]}, "dispersion_cm-1": {"(ζ, 0, 0)": {"ζ = 0": [-62, -26, 0, 0, 0, 70, 86, 91, 95, 98, 105, 110, 111, 117, 121, 126, 131, 142, 153, 158, 165, 170, 175, 177, 182, 185, 187, 195, 214, 219, 223, 227, 242, 243, 249, 266, 269, 269, 276, 279, 296, 299, 301, 306, 310, 311, 314, 331, 333, 341, 342, 342, 345, 407, 662, 662, 666, 668, 676, 681, 734, 735, 744, 746, 748, 751, 864, 864, 864, 866, 866, 871, 1085, 1086, 1100, 1101, 1102, 1102, 1421, 1431, 1432, 1441, 1446, 1446, 1456, 1471, 1475, 1486, 1549, 1573], "ζ = 1/2*": [-49, -25, 43, 51, 68, 72, 77, 89, 93, 101, 111, 115, 117, 118, 120, 133, 135, 145, 145, 154, 157, 158, 166, 172, 176, 184, 190, 192, 201, 214, 229, 233, 237, 249, 255, 260, 273, 273, 277, 285, 289, 294, 299, 303, 307, 309, 315, 330, 336, 338, 344, 349, 354, 392, 663, 663, 668, 669, 674, 677, 734, 735, 746, 746, 748, 751, 863, 863, 865, 867, 867, 870, 1085, 1086, 1099, 1101, 1102, 1103, 1425, 1433, 1438, 1441, 1444, 1446, 1463, 1465, 1476, 1494, 1548, 1552], "ζ = 1": [-34, -26, 46, 67, 73, 84, 89, 95, 97, 105, 108, 108, 118, 121, 124, 135, 135, 141, 143, 147, 148, 148, 160, 177, 178, 182, 189, 190, 200, 215, 222, 223, 246, 252, 256, 260, 266, 277, 280, 285, 291, 298, 299, 303, 304, 305, 318, 332, 333, 336, 348, 356, 358, 367, 663, 665, 670, 672, 672, 673, 734, 735, 748, 748, 748, 750, 862, 862, 866, 867, 868, 869, 1086, 1086, 1099, 1100, 1102, 1103, 1431, 1434, 1436, 1444, 1445, 1451, 1457, 1477, 1479, 1507, 1511, 1547]}, "(0, ζ, 0)": {"ζ = 0": [-62, -26, 0, 0, 0, 70, 84, 91, 95, 98, 105, 109, 111, 117, 124, 126, 131, 138, 153, 157, 160, 170, 175, 176, 177, 182, 195, 200, 219, 219, 227, 242, 243, 243, 243, 255, 266, 269, 274, 279, 295, 301, 305, 306, 310, 312, 314, 331, 340, 341, 341, 345, 360, 379, 662, 662, 666, 668, 676, 681, 734, 735, 744, 746, 748, 751, 863, 864, 864, 866, 866, 874, 1085, 1087, 1100, 1101, 1102, 1102, 1413, 1431, 1432, 1443, 1444, 1446, 1456, 1470, 1475, 1486, 1540, 1573], "ζ = 1/2*": [-47, 15, 43, 46, 68, 80, 86, 90, 100, 104, 110, 113, 120, 123, 130, 132, 135, 138, 149, 151, 156, 158, 159, 162, 171, 182, 188, 193, 210, 212, 226, 235, 241, 246, 251, 256, 261, 268, 284, 289, 291, 299, 301, 305, 310, 313, 315, 321, 341, 342, 344, 352, 361, 366, 663, 665, 669, 671, 671, 675, 734, 735, 745, 747, 749, 750, 862, 863, 865, 866, 868, 871, 1086, 1086, 1100, 1101, 1103, 1103, 1413, 1432, 1441, 1443, 1445, 1457, 1463, 1472, 1478, 1488, 1533, 1545], "ζ = 1": [-34, -26, 46, 67, 73, 84, 89, 95, 97, 105, 108, 108, 118, 121, 124, 135, 135, 141, 143, 147, 148, 148, 160, 177, 178, 182, 189, 190, 200, 215, 222, 223, 246, 252, 256, 260, 266, 277, 280, 285, 291, 298, 299, 303, 304, 305, 318, 332, 333, 336, 348, 356, 358, 367, 663, 665, 670, 672, 672, 673, 734, 735, 748, 748, 748, 750, 862, 862, 866, 867, 868, 869, 1086, 1086, 1099, 1100, 1102, 1103, 1431, 1434, 1436, 1444, 1445, 1451, 1457, 1477, 1479, 1507, 1511, 1547]}, "(0, 0, ζ)": {"ζ = 0": [-62, -23, 0, 0, 0, 70, 91, 92, 95, 98, 105, 111, 111, 117, 121, 126, 131, 142, 153, 158, 158, 170, 175, 177, 181, 182, 185, 195, 214, 219, 223, 230, 242, 243, 246, 255, 266, 269, 274, 276, 279, 296, 301, 306, 308, 310, 314, 331, 333, 341, 341, 342, 345, 443, 662, 662, 666, 668, 676, 681, 734, 736, 744, 748, 748, 751, 863, 864, 864, 864, 866, 866, 1085, 1086, 1100, 1101, 1102, 1102, 1431, 1432, 1438, 1441, 1446, 1456, 1470, 1471, 1475, 1486, 1571, 1573], "ζ = 1/4*": [-60, -14, 29, 33, 72, 81, 83, 93, 97, 100, 103, 109, 111, 116, 118, 121, 130, 141, 146, 158, 159, 170, 173, 175, 178, 185, 194, 198, 213, 217, 224, 225, 237, 241, 248, 261, 262, 271, 273, 278, 278, 287, 296, 300, 302, 305, 314, 325, 336, 340, 340, 345, 378, 435, 662, 662, 667, 668, 677, 680, 734, 736, 744, 747, 749, 751, 863, 864, 864, 864, 866, 866, 1086, 1086, 1100, 1101, 1102, 1103, 1432, 1432, 1437, 1441, 1448, 1456, 1465, 1465, 1482, 1489, 1571, 1573], "ζ = 1/2": [-41, -41, 51, 51, 79, 79, 88, 88, 104, 104, 105, 105, 111, 111, 124, 124, 140, 140, 154, 154, 158, 158, 171, 171, 182, 182, 199, 199, 205, 205, 228, 228, 237, 237, 249, 249, 260, 260, 282, 282, 285, 285, 294, 294, 305, 305, 314, 314, 340, 340, 343, 343, 413, 413, 662, 662, 668, 668, 678, 678, 735, 735, 745, 745, 751, 751, 864, 864, 864, 864, 866, 866, 1086, 1086, 1100, 1100, 1103, 1103, 1432, 1432, 1439, 1439, 1453, 1453, 1461, 1461, 1488, 1488, 1572, 1572]}}, "density_of_states": {"bin_width_cm-1": 100, "percent_of_modes": [8, 21, 16, 12, 0, 0, 7, 7, 7, 0, 3, 4, 0, 0, 11, 2], "percent_imaginary": 1.9}, "mean_frequency_cm-1": null, "zero_point_energy_meV_per_atom": null, "vibrational_entropy_J_per_K_mol_atoms": null, "isochoric_heat_capacity_J_per_K_mol_atoms": null}, "measured": ["Measured on CaCO3 (Pnma): highest zone-centre phonon 1575 cm⁻¹ (298 K, Raman spectroscopy)."], "structure": {"cell": {"a": 12.323, "b": 7.181, "c": 9.389, "beta": 115.38}, "sites": [["Ca", "4c", 0.25, 0.25, 0], ["Ca", "8f", 0.0745, 0.2276, 0.4989], ["C", "4e", 0, 0.549, 0.25], ["C", "8f", 0.1907, 0.1026, 0.2658], ["O", "4e", 0, 0.37, 0.25], ["O", "8f", 0.0452, 0.3643, 0.8831], ["O", "8f", 0.1003, 0.0555, 0.1386], ["O", "8f", 0.1984, 0.0601, 0.4032], ["O", "8f", 0.2237, 0.3047, 0.7437]], "relaxed_in": "r²SCAN", "starting_structure": "a calculated one from the Materials Project"}, "ground_state": {"method": "r²SCAN", "program": "our DFT code", "energy_above_hull_meV_per_atom": 7, "magnetic_order": "none"}, "notes_on_the_results": {"notes": ["There are imaginary modes at 6 of the 6 wavevectors that were calculated. The lowest calculated mode is 62i cm⁻¹ at Γ. It has 58% of its kinetic energy on O and 42% on Ca. So the crystal would distort at 0 K, unless zero-point motion prevents it. Heat can make such a structure stable, which harmonic phonons can't show.", "The optical frequencies at Γ are without the shift of the longitudinal modes, which takes none above the highest.", "The sums over the modes don't count as values, since they need every mode to be real. With every imaginary mode, which is 1.9% of all, taken as a real one of the same size, the sums over the zone give a mean frequency of 542 cm⁻¹, a zero-point energy of 100.8 meV per atom, and at 298 K an entropy of 19.1 and a heat capacity of 15.8 J/(K·mol of atoms). The lowest gap in the spectrum runs from 443 to 662 cm⁻¹.", "The remaining notes are on the crystal's structure and ground state.", "The crystal lies 7 meV per atom above another structure of this formula, a measured one (COD 9000965) in space group R-3c."]}, "run_times": {"this_property": ["Our DFT code, r²SCAN single point (30 atoms, 32 k-points): 20 s on 4 vCPUs (AMD EPYC).", "Our DFT code, r²SCAN single point, 215 runs: from 9 s (30 atoms, 32 k-points) to 32 s (60 atoms, 16 k-points) on 16 vCPUs (AMD EPYC), summing to 60 min.", "Our DFT code, r²SCAN DFPT permittivity and Born charges with their ground state (30 atoms, 24 k-points, further k-points of its own for the field's response): 18 s on 16 vCPUs (AMD EPYC).", "phonopy, phonon spectrum and thermal properties from given force constants (30 atoms): 13 s on 4 vCPUs (AMD EPYC).", "phonopy, phonon density of states from given force constants (30 atoms): 6 s on 4 vCPUs (AMD EPYC).", "phonopy, phonon dispersion from given force constants (30 atoms): 3 s on 4 vCPUs (AMD EPYC).", "Together these used 16 vCPU-hours."]}}